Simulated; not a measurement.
{"formula": "HfZr3O8", "space_group": "P1", "property": "point defect", "of": {"defect": "Nb on Hf's site"}, "method": {"name": "r²SCAN supercell at one k-point, searched from several starting structures in PBEsol, relaxed in VASP, given its energies by single points in our DFT code, corrected for its size, and set against HSE06's band edges, with VASP's changes of energy in a larger supercell of 192 atoms", "program": "VASP 6.6.1 for the supercells' structures, with our DFT code for their energies, our DFT code for the band edges and the permittivity, and pydefect 0.10.1 for the correction", "known_error": "Twenty donors' levels were 0.15 eV from measured ones on average, but the seven deeper than 0.1 eV were 0.4 off and the worst 1.4; formation energies were 0.5 eV off for Schottky and Frenkel pairs, nearly all in halides, and a like calculation of neutral oxygen vacancies was 0.8 eV off; those tests had no larger supercell. All those tests but the oxygen vacancies' had VASP's energies for the supercells, and not our DFT code's. The cells weren't relaxed again in our DFT code, which would usually change the energies only slightly. A capture's relaxation and emission peak are more sensitive to that."}, "notes": ["Charges from +1 to −1 were calculated, in a supercell of 96 atoms whose images lie 10.6 Å apart. There, at one mean-value k-point, away from Γ, VASP relaxed 19 defect structures with PBEsol, and then, with r²SCAN, the best at each charge that the defect held. A relaxation stops, often at its first step in the second functional, once it is predicted to gain under 4 meV more in the first or 8 meV in the second, and that gain is counted. One that runs out of steps may have up to 50 meV left. The size correction (after Kumagai and Oba) uses a static permittivity of 21 to 27 by axis.", "Where Nb has a partly filled d or f shell, its levels are less sure, since r²SCAN misplaces such a shell.", "Each charge's spin was chosen in PBEsol, at a k-point that splits degenerate levels, so a higher one may be the true one. Only the nearest neighbours are listed, so longer bonds may be left out. HSE06 often makes so wide a gap too narrow, by a few tenths of an eV or, in the widest, by over 2 eV, so levels may lie further from one edge or both than is given, and one just inside the true gap may be missed. The edges' error also passes into the formation energies of charged states, and of those with a shallow or localised carrier.", "The remaining notes are on the crystal's structure and ground state.", "The gap in r²SCAN is typically 20 to 30% too narrow, by our tests."], "values": {"host_band_gap_eV": 5.54, "stable_charges": [1, 0, -1], "transition_levels": [{"charges": "+1/0", "above_valence_band_eV": 3.98, "below_conduction_band_eV": 1.55}, {"charges": "0/-1", "above_valence_band_eV": 4.35, "below_conduction_band_eV": 1.19}], "formation_energy_with_fermi_level_at_valence_band_top_eV": {"+1": -3.49, "0": 0.5, "-1": 4.85}, "formation_energy_with_fermi_level_in_mid_gap_eV": -0.72, "growth_for_these_energies": {"favours_the_defect": "most", "chemical_potentials_from_elements_at_0_K_eV": {"Nb": -1.34, "Hf": -4.36}, "in_equilibrium_with": ["the phases into which the crystal would decompose, in its place", "solid ZrO₂ from the Materials Project", "solid NbO₂ from the Materials Project"]}, "unpaired_electrons": {"+1": 0, "0": 1, "-1": 2}, "capture_of_a_carrier": {"charge_before": 0, "captures": "hole", "zero_phonon_line_eV": 3.99, "relaxation_energy_eV": 0.86, "mean_phonon_energy_meV": 76, "huang_rhys_factor": 11.3, "classical_barrier_to_nonradiative_capture_eV": 2.84, "emission_peak_if_radiative_eV": 3.13, "emission_width_at_300_K_eV": 0.63}}, "structure": {"cell": {"a": 5.062, "b": 5.088, "c": 5.276, "alpha": 89.92, "beta": 89.98, "gamma": 89.85}, "sites": [["Hf", "1a", 0, 0, 0], ["Zr", "1a", 0.0015, 0.4996, 0.5627], ["Zr", "1a", 0.534, 0.9992, 0.501], ["Zr", "1a", 0.5339, 0.4999, 0.0624], ["O", "1a", 0.1996, 0.8585, 0.6688], ["O", "1a", 0.2, 0.3551, 0.8999], ["O", "1a", 0.3337, 0.8597, 0.1672], ["O", "1a", 0.3392, 0.361, 0.4006], ["O", "1a", 0.732, 0.7508, 0.8025], ["O", "1a", 0.7329, 0.2495, 0.7626], ["O", "1a", 0.8059, 0.7519, 0.3005], ["O", "1a", 0.807, 0.2502, 0.261]], "relaxed_in": "r²SCAN", "starting_structure": "an ordered model of a disordered alloy, made by putting other elements into a structure from the Materials Project or the Crystallography Open Database and relaxing it with the learned potential PET-OMat"}, "ground_state": {"method": "r²SCAN", "program": "our DFT code", "energy_above_hull_meV_per_atom": 18, "magnetic_order": "none"}, "notes_on_the_results": {"notes": ["Aligned by the mean electrostatic potential, HSE06's valence-band top lies 0.73 eV below r²SCAN's, and its conduction-band bottom 0.39 eV above r²SCAN's, whose gap is 4.42 eV with the supercell's settings. These values leave out spin–orbit coupling, which hardly changes the ground state's gap. Unless it is said below, a deep level stays put while those edges move, so its depth changes by that edge's shift.", "The formation energies and levels are from single points in our DFT code with r²SCAN, at the same k-point, on the structures that VASP relaxed: the perfect cell's and the defect's at charges of +1, 0 and −1. The elements' energies are our DFT code's too, as the chemical potentials are. The structures, the spins, the orbitals that decide which states count, the changes in the larger supercell and the relaxation that follows a capture are VASP's. So are r²SCAN's own gap and band edges above, and the energy by which the perfect crystal traps a carrier, which therefore compares only roughly with the energies here.", "With r²SCAN, VASP also relaxed the states that are stable or nearly so in a larger supercell, of 192 atoms whose images lie 14.3 Å apart, and corrected them likewise. That changed their energies by +0.01 eV at +1, 0.00 eV at 0 and +0.01 eV at −1. The results include those changes, while the structures, the relaxation that follows a capture and any other state's energy are the first cell's. Counting from the valence-band top, the first cell alone gave (+1/0) at 3.99 eV; (0/−1) at 4.34 eV.", "At a charge of +1, it has 7 O at 1.92 to 2.23 Å, where Hf had 7 O at 2.03 to 2.25 Å. At a charge of 0, with one unpaired electron and 88% of the atoms' spin on one Nb, it has 7 O at 2.05 to 2.26 Å, where Hf had 7 O at 2.03 to 2.25 Å. At a charge of −1, with two unpaired electrons and 86% of the atoms' spin on one Nb, it has 7 O at 2.12 to 2.31 Å, where Hf had 7 O at 2.03 to 2.25 Å.", "These energies put the crystal 18 meV per atom above its competing phases of other formulas, which is within the functional's error, so it is taken as level with them, which narrows the chemical potentials' range or fixes them.", "At a charge of 0 the defect can capture a hole from the valence-band top, which frees 3.99 eV. The atoms then move, by 1.4 amu^½ Å in mass-weighted distance, and give 0.86 eV to phonons, so the emission peaks at 3.13 eV. Of that relaxation, 0.31 eV is the correction for the cell's size, mostly for the ions' polarisation beyond it. The motion and its forces are only those within the cell. By the forces that set off that motion, the phonons' mean energy is 76 meV, and so the Huang–Rhys factor is 11. That makes the band 0.60 eV wide at half its height in the cold, and 0.63 eV at 300 K. The two states' parabolas cross 2.8 eV up, which is the classical barrier to capture without light. Any error in HSE06's gap passes into these energies. Stiff modes rule the phonons' mean energy, so the Huang–Rhys factor is a lower bound. The hole is taken from its band's edge, though by this method it first traps itself in this crystal, by 0.47 eV, which would lower the zero-phonon line by as much. In our tests in GaN, this method's emission peaks were 0.15 to 0.9 eV too low.", "O₂ is taken as no richer than at 1000 K and 1 bar, and all else is at 0 K. With the Fermi level less than 3.49 eV above the valence-band top, or less than 0.69 eV below the conduction-band bottom, its energy is below zero, so it would form until it had pushed the Fermi level back."]}, "run_times": {"this_property": ["Our DFT code, r²SCAN single point, 5 runs: from 7 s (12 atoms, 72 k-points) to 2.0 min (96 atoms, 1 k-point, spin-polarised) on 4 vCPUs, summing to 5.4 min.", "Our DFT code, HSE06 single point with band energies (12 atoms, 36 k-points, bands at 8 k-points): 76 s on 16 vCPUs (AMD EPYC).", "Our DFT code, r²SCAN single point with band energies (12 atoms, 128 k-points, bands at 4 k-points): 14 s on 4 vCPUs (Intel Xeon 6975P-C).", "Our DFT code, r²SCAN DFPT Γ-point phonons, permittivity and Born charges with their ground state (12 atoms, 72 k-points, further k-points of its own for the field's response): 3.4 min on 4 vCPUs (Intel Xeon Platinum 8259CL).", "pydefect, finite-size charge corrections, 23 runs: 2 to 3 s each on 4 vCPUs, summing to 55 s.", "Its runs, timed or not, include those on the perfect crystal, and any on an element, but not those behind its hull of competing phases."]}}